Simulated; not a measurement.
{"formula": "CsRbAuAs", "space_group": "P2_1/m", "property": "Mössbauer parameters", "of": {"nucleus": "197Au"}, "method": {"name": "r²SCAN+rVV10", "program": "dft", "known_error": "Those of linear gold(I) were 11 to 38% too small, and those of square-planar gold(III) up to 1.9 mm/s off, most of all where the measured one is near zero."}, "notes": ["Spin–orbit coupling is left out, which can move the gradients at and beside Au. In our tests it moved some heavy elements' by next to nothing, and Bi's in Bi₂Se₃ by over half.", "The line was fitted to shifts from −1.47 to +2.45 mm/s, so one outside that range may be further off."], "caution": "The crystal's structure or ground state is in some doubt; see the notes after the results.", "structure": {"cell": {"a": 6.37, "b": 6.495, "c": 6.879, "beta": 108.59}, "sites": [["Cs", "2e", 0.4573, 0.25, 0.833], ["Rb", "2e", 0.8103, 0.25, 0.5076], ["Au", "2a", 0, 0, 0], ["As", "2e", 0.2205, 0.25, 0.2619]], "relaxed_in": "r²SCAN+rVV10", "starting_structure": "a calculated one from the Open Quantum Materials Database"}, "values": {"sites": {"Au": {"isomer_shift_mm_per_s": null, "quadrupole_splitting_mm_per_s": -5.68, "Vzz_1e21_V_per_m2": -53.5, "asymmetry": 0.01, "Vzz_axis": "towards a neighbouring As"}}}, "ground_state": {"method": "r²SCAN+rVV10", "program": "dft", "energy_above_hull_meV_per_atom": 1, "magnetic_order": "none"}, "notes_on_the_results": {"notes": ["The parameters are for atoms at rest. Velocities are for the γ ray of 77.3 keV. The splitting has the sign of eQVzz, for the ground level's tabulated quadrupole moment Q of +547 mb (Stone, IAEA, INDC(NDS)-0833, 2021).", "At Au the isomer shift comes out as +4.01 mm/s.", "By Löwdin's projections in the DFT code, Au's d orbitals hold 9.69 electrons, and dxy + dx²−y² − (dxz + dyz)/2 − dz² is +0.17, with z along the axis of Vzz. These counts move charge from anions to cations, so they compare only between sites with like neighbours, and to about 0.03 electron. A positive imbalance makes Vzz more positive, but uneven p orbitals, which aren't counted, often outweigh it.", "The isomer shift is against a source in Pt, from the density at the nucleus by a straight line that is fitted to the measured shifts of 12 sites. It misses those by nearly a fifth of their range, so the shift isn't given as a value.", "The remaining notes are on the crystal's structure and ground state.", "At its size, the gap in r²SCAN+rVV10 is typically 20 to 40% too narrow, by our tests, and can be under half the real one."]}, "run_times": {"this_property": ["r²SCAN+rVV10 single point with electric field gradients (8 atoms, 150 k-points): 26 s on 4 vCPUs (Intel Xeon).", "r²SCAN+rVV10 single point (8 atoms, 150 k-points): 51 s on 4 vCPUs (Intel Xeon).", "Together these used 5.1 vCPU-minutes."]}}